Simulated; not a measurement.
{"formula": "Sr5Al2Sb6", "space_group": "Pnma", "property": "point defect", "of": {"defect": "O on Sb's site", "site": ["Sb", "8d", 0.1731, 0.5557, 0.1703]}, "method": {"name": "r²SCAN+rVV10 supercell at one k-point, searched from several starting structures in PBEsol, corrected for its size, and set against HSE06's band edges", "program": "VASP 6.6.1, with our DFT code for the band edges and the permittivity, and pydefect 0.10.1 for the correction"}, "notes": ["O₂ is taken as no richer than at 1000 K and 1 bar, and all else is at 0 K.", "The remaining notes are on the crystal's structure and ground state.", "Without spin–orbit coupling, a narrow gap in r²SCAN+rVV10 of a compound of Sb, Te, Hg or Tl can be too wide as well as too narrow."], "caution": "Some of these results are doubtful; see the notes after them.", "values": {"host_band_gap_eV": 1.29, "stable_charges": [1, -1], "further_charges_may_be_stable": true, "transition_levels": [{"charges": "+1/-1", "above_valence_band_eV": 0.8, "below_conduction_band_eV": 0.49}], "formation_energy_with_fermi_level_at_valence_band_top_eV": {"+1": 1.74, "-1": 3.34, "-2": 4.79, "-3": 6.01}, "formation_energy_with_fermi_level_in_mid_gap_eV": 2.39, "growth_for_these_energies": {"favours_the_defect": "most", "chemical_potentials_from_elements_at_0_K_eV": {"O": -5.29, "Sb": -0.15}, "in_equilibrium_with": ["solid Sr₂Sb₃ from the Materials Project", "solid Sr₃AlSb₃ from the Materials Project", "solid Al₂O₃ from the Materials Project"]}}, "structure": {"cell": {"a": 12.142, "b": 10.366, "c": 13.404}, "sites": [["Sr", "4c", 0.1618, 0.25, 0.1862], ["Sr", "8d", 0.0804, 0.0257, 0.763], ["Sr", "8d", 0.1688, 0.0212, 0.4648], ["Al", "4c", 0.3114, 0.25, 0.799], ["Al", "4c", 0.4216, 0.25, 0.5665], ["Sb", "4c", 0.1491, 0.25, 0.9359], ["Sb", "4c", 0.3549, 0.25, 0.3779], ["Sb", "4c", 0.4542, 0.25, 0.1213], ["Sb", "4c", 0.5018, 0.25, 0.9095], ["Sb", "8d", 0.1731, 0.5557, 0.1703]], "relaxed_in": "r²SCAN+rVV10", "starting_structure": "a calculated one from the Materials Project"}, "ground_state": {"method": "r²SCAN+rVV10", "program": "our DFT code", "energy_above_hull_meV_per_atom": 0, "magnetic_order": "none"}, "notes_on_the_results": {"notes": ["Charges from +1 to −3 were calculated, in a supercell of 52 atoms whose images lie 10.4 Å apart. There, at one mean-value k-point, away from Γ, VASP relaxed 22 defect structures with PBEsol, and then, with r²SCAN+rVV10, the best at each charge that the defect held. A relaxation stops, often at its first step in the second functional, once it is predicted to gain under 4 meV more in the first or 8 meV in the second, and that gain is counted. One that runs out of steps may have up to 50 meV left. The size correction (after Kumagai and Oba) uses a static permittivity of 16 to 21 by axis. Of three sites it is on the one that is lowest at a charge of +1, by 0.98 and 1.47 eV in PBEsol. Its other charges were started only there, and on another site its levels may differ. Of the five sites that Sb has, only three were calculated.", "Aligned by the mean electrostatic potential, HSE06's valence-band top lies 0.16 eV below r²SCAN+rVV10's, and its conduction-band bottom 0.08 eV above r²SCAN+rVV10's, whose gap is 1.05 eV with the supercell's settings. These values leave out spin–orbit coupling, which narrows the ground state's gap by 0.07 eV. Unless it is said below, a deep level stays put while those edges move, so its depth changes by that edge's shift.", "The level (+1/−1) is where those two charges cross, but the charge 0 may be stable between them, since the search for a trapped electron found only one that has at most a quarter of its orbital on any one atom, and whose depth this method can't give. Such a carrier can still be a small polaron that one atom shares with its neighbours. By r²SCAN or r²SCAN+rVV10, with the self-interaction taken out, most that we examined had over two thirds of their orbital on seven atoms. The charge of −1 may not be stable at all, since the state at a charge of 0 may lie lower.", "At a charge of +1, it has 2 Al at 1.83 Å and 1 Sr at 2.53 Å, where Sb had 2 Al at 2.66 to 2.70 Å and 2 Sr at 3.18 to 3.22 Å (of which 1 Sr is now 3.99 Å away), and lies 1.1 Å off the site. At a charge of −1, it has 1 Al at 1.80 Å and 1 Sr at 2.61 Å, where Sb had 2 Al at 2.66 to 2.70 Å and 2 Sr at 3.18 to 3.22 Å (of which 1 Sr is now 3.43 Å away and 1 Al is now 3.76 Å away), and lies 1.4 Å off the site, and one Al atom has moved 0.8 Å towards the defect's site.", "At a charge of −3 it or the atoms near it can rearrange, but the best such structure that was found misses being stable by 0.09 eV where it comes nearest: it has 1 Al at 1.78 Å and 1 Sr at 2.60 Å, where Sb had 2 Al at 2.66 to 2.70 Å and 2 Sr at 3.18 to 3.22 Å (of which 1 Sr is now 4.38 Å away and 1 Al is now 3.62 Å away), and lies 1.3 Å off the site, and one Al atom has moved 2.0 Å towards the defect's site.", "These further numbers aren't settled. A state at a charge of 0 isn't counted, since a carrier might trap itself more deeply. If it is counted, then by r²SCAN+rVV10's own states, at +1, 0, −1, −2 and −3, the metastable (+1/0) lies 0.49 eV below the conduction-band bottom. At a charge of 0 the search for a trapped electron found one that is bound by 0.48 eV, but only 18% of it lies on its leading atom. The distortion that traps the electron costs 0.55 eV, so that its light would peak at 0.26 eV.", "At a charge of −2, where it isn't stable, the last carriers may be the band's own, which only so small a cell holds near the defect. Only the nearest neighbours are listed, so longer bonds may be left out.", "Another form of this crystal is 2 meV per atom lower, so this one may be unstable to a distortion that this supercell can't hold."], "on_the_method": {"known_error": "Twenty donors' levels were 0.15 eV from measured ones on average, but the seven deeper than 0.1 eV were 0.4 off and the worst 1.4; formation energies were 0.5 eV off for Schottky and Frenkel pairs, nearly all in halides, and a like calculation of neutral oxygen vacancies was 0.8 eV off."}}, "run_times": {"this_property": ["Our DFT code, r²SCAN single point, 2 runs (52 atoms): 15 s (8 k-points) and 30 s (24 k-points) on 16 vCPUs (AMD EPYC).", "Our DFT code, r²SCAN single point with band energies, 4 runs (52 atoms): from 29 s (3×3×3 k-mesh, bands at 4 k-points) to 73 s (8 k-points, bands at 43 k-points) on 16 vCPUs (AMD EPYC), summing to 3.2 min.", "Our DFT code, HSE06 single point with band energies (52 atoms, 4 k-points, bands at 2 k-points): 38 min on 32 vCPUs (AMD EPYC).", "Our DFT code, r²SCAN DFPT Γ-point phonons, permittivity and Born charges with their ground state (52 atoms, 3×3×3 k-mesh, further k-points of its own for the field's response): 17 min on 16 vCPUs (AMD EPYC).", "pydefect, finite-size charge corrections, 30 runs: 2 to 4 s each on 4 vCPUs (AMD EPYC), summing to 80 s.", "Its runs, timed or not, include those on the perfect crystal, and any on an element, but not those behind its hull of competing phases."]}}